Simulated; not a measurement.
{"formula": "BaSr3Mn4O12", "space_group": "P-6m2", "property": "refractive index and optical absorption", "method": {"name": "r²SCAN+U by independent particles, moved to HSE06's gap, without excitons, local fields, phonons or spin–orbit coupling", "program": "dft", "known_error": "We have no test on magnets, and in our tests on 54 other crystals with direct gaps over 1.2 eV, it missed the refractive index measured below the gap by 3% on average."}, "notes": ["In a magnet one shift for all transitions is crude, and those within an ion's own shell, which colour many such crystals, are missing.", "The onsets share the error of HSE06's gap. In our tests on 44 magnetic insulators of 3d metals, HSE06 missed the measured gap, mostly an edge of absorption, by 0.7 eV on average, and was usually too wide.", "The remaining notes are on the crystal's structure and ground state.", "In our tests on oxides, the gap in r²SCAN with a U missed measured ones by 0.5 eV on average, and was about as often too wide as too narrow.", "r²SCAN+U can choose the wrong magnetic order, or give one to a crystal that really has none."], "values": {"refractive_index_at_long_wavelengths": 2.3, "electronic_permittivity": 5.27, "refractive_index_at_589_nm": 2.42, "refractive_index_at_589_nm_by_polarisation": {"across c": 2.36, "along c": 2.52}, "birefringence_at_long_wavelengths": 0.134, "birefringence_at_589_nm": 0.164, "abbe_number": 14, "onset_of_direct_absorption_at_1_per_μm_eV": 3.72, "onset_above_band_gap_eV": 0.23, "onset_of_direct_absorption_at_10_per_μm_eV": 3.88, "direct_absorption_at_589_nm_per_μm": 0, "efficiency_of_an_ideal_solar_cell_0.5_μm_thick_by_direct_absorption_percent": 0.6}, "structure": {"cell": {"a": 5.499, "c": 9.136}, "sites": [["Ba", "1a", 0, 0, 0], ["Sr", "1d", "1/3", "2/3", 0.5], ["Sr", "2i", "2/3", "1/3", 0.2611], ["Mn", "2g", 0, 0, 0.3635], ["Mn", "2h", "1/3", "2/3", 0.1377], ["O", "3j", 0.4827, 0.5173, 0], ["O", "3k", 0.8486, 0.1514, 0.5], ["O", "6n", 0.1684, 0.8316, 0.2546]], "relaxed_in": "r²SCAN+U (U = 1.7 eV on Mn)", "starting_structure": "a calculated one from the Materials Project"}, "ground_state": {"method": "r²SCAN+U", "program": "dft", "energy_above_hull_meV_per_atom": 15, "magnetic_order": "antiferromagnetic"}, "notes_on_the_results": {"notes": ["Every transition is moved up by 1.17 eV, which makes the least direct gap 3.48 eV, as in HSE06. That is also its band gap.", "The transition across r²SCAN+U's least direct gap, at Γ, is forbidden or nearly so: its Kane energy 2|p|²/m is under 0.01 eV. The first transition at that point whose mean Kane energy is 1 eV or more lies 0.25 eV higher.", "The polarisations' onsets lie close together: their spread, from where one reaches 1 per μm to where all do, is 0.05 eV.", "Up to 10 eV, the mean ε₂, smoothed by 0.1 eV, has peaks of 7.2 at 4.3 eV, 8.6 at 5.6 eV, 5.7 at 7.3 eV and 2.4 at 8.4 eV."]}, "run_times": {"this_property": ["HSE06 single point with band energies (20 atoms, 48 k-points, bands at 5 k-points, spin-polarised): 1.8 min on 16 vCPUs (AMD EPYC).", "r²SCAN+U single point with independent-particle optics, 2 runs (20 atoms, 196 k-points, spin-polarised): 46 s (1 k-point for the optics, 68 empty bands) and 12 min (95 empty bands, k·p interpolation between the k-points) on 16 vCPUs (AMD EPYC).", "Together these used 4.0 vCPU-hours."]}}